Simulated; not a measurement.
{"formula": "Ba2Pt2Zn", "space_group": "Immm", "property": "plasma frequency and Fermi velocity", "method": {"name": "r²SCAN", "program": "The DFT code and BoltzTraP2 26.3.1", "known_error": "In our tests on 28 metals, its plasma frequencies missed the measured ones by 13% in the median and were mostly too high, most of all in the magnets Fe and FeSn, at 1.7 and 2.6 times the measured."}, "notes": ["BoltzTraP2 interpolated the bands from 655 irreducible k-points. The sums over the Fermi surface are at 300 K, without spin–orbit coupling. The plasma frequency is Drude's, unscreened. All electrons are taken to have one mean free path λ, which isn't calculated. Correlations that make electrons heavier are left out."], "structure": {"cell": {"a": 4.512, "b": 5.867, "c": 9.829}, "sites": [["Ba", "4i", 0, 0, 0.3117], ["Pt", "4g", 0, 0.2362, 0], ["Zn", "2b", 0, 0.5, 0.5]], "relaxed_in": "r²SCAN", "starting_structure": "a calculated one from the Alexandria database"}, "values": {"plasma_frequency_eV": 4.08, "rms_fermi_velocity_1e5_m_per_s": 5.19, "resistivity_times_mean_free_path_1e-16_ohm_m2": 16.7, "lowest_plasma_frequency_eV": 2.93, "highest_plasma_frequency_eV": 4.94, "resistivity_times_mean_free_path_along_best_axis_1e-16_ohm_m2": 11.7, "resistivity_times_mean_free_path_along_worst_axis_1e-16_ohm_m2": 26.0}, "ground_state": {"method": "r²SCAN", "program": "dft", "energy_above_hull_meV_per_atom": 62, "magnetic_order": "none"}, "notes_on_the_results": {"notes": ["The plasma frequency is 4.94 eV along a, 4.13 along b and 2.93 along c, with a root mean square of 4.08. On their own k-mesh, these sums have 0.62 states per eV and atom at the Fermi level.", "The resistivity times λ is 11.7 × 10⁻¹⁶ Ω m² along a, 18.0 along b and 26.0 along c, with a harmonic mean of 16.7."]}, "run_times": {"this_property": ["r²SCAN single point with band energies, 2 runs (5 atoms, 320 k-points): 20 s (bands at 110 k-points) and 36 s (bands at 298 k-points) on 4 vCPUs (Intel Xeon).", "r²SCAN single point with band energies, 3 runs (5 atoms, 320 k-points): from 11 s (bands at 320 k-points) to 15 s (bands at 655 k-points) on 16 vCPUs (Intel Xeon), summing to 41 s.", "BoltzTraP2, band interpolation and Boltzmann transport, 3 runs (5 atoms, 4 bands): from 6 s (110 irreducible k-points) to 10 s (655 irreducible k-points) on 4 vCPUs (AMD EPYC), summing to 22 s.", "Together these used 16 vCPU-minutes."]}}